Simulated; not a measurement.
{"formula": "Nb4CS5", "space_group": "C2/m", "property": "electric field gradients and quadrupole couplings", "method": {"name": "r²SCAN", "program": "dft", "known_error": "In our tests on 74 crystals, 83 quadrupole couplings of various elements lay typically 10% from the measured ones, and within 25% four times in five, though small ones can be far off."}, "notes": ["The gradients are for atoms at rest. Vzz is the tensor's principal value of largest size. A coupling is the size of eQVzz/h, for the isotope's tabulated quadrupole moment Q (Stone, IAEA, INDC(NDS)-0833, 2021). A site's number counts its element's sites in the structure's order."], "caution": "Some of these results are doubtful; see the notes after them.", "structure": {"cell": {"a": 15.269, "b": 3.377, "c": 6.933, "beta": 103.23}, "sites": [["Nb", "4i", 0.1424, 0, 0.0746], ["Nb", "4i", 0.4988, 0, 0.2119], ["C", "2a", 0, 0, 0], ["S", "2c", 0, 0, 0.5], ["S", "4i", 0.329, 0, 0.1678], ["S", "4i", 0.3381, 0, 0.6616]], "relaxed_in": "r²SCAN", "starting_structure": "a calculated one from the Alexandria database"}, "values": {"sites": {"Nb1": {"Vzz_1e21_V_per_m2": -4.42, "asymmetry": 0.68, "Vzz_axis": "along c", "isotope": "93Nb", "quadrupole_coupling_size_MHz": 34.2, "highest_NQR_line_MHz": 5.48}, "Nb2": {"Vzz_1e21_V_per_m2": -2.63, "asymmetry": 0.32, "Vzz_axis": "at 76° to its shortest bond (to C)", "isotope": "93Nb", "quadrupole_coupling_size_MHz": 20.4, "highest_NQR_line_MHz": 3.37}, "C": {"Vzz_1e21_V_per_m2": -0.85, "asymmetry": 0.75}, "S1": {"Vzz_1e21_V_per_m2": -10.5, "asymmetry": 0.27, "isotope": "33S", "quadrupole_coupling_size_MHz": 17.7, "highest_NQR_line_MHz": 8.95}, "S2": {"Vzz_1e21_V_per_m2": 2.32, "asymmetry": 0.49, "isotope": "33S", "quadrupole_coupling_size_MHz": 3.9, "highest_NQR_line_MHz": 2.03}, "S3": {"Vzz_1e21_V_per_m2": -1.85, "asymmetry": 0.82, "isotope": "33S", "quadrupole_coupling_size_MHz": 3.1, "highest_NQR_line_MHz": 1.72}}}, "ground_state": {"method": "r²SCAN", "program": "dft", "energy_above_hull_meV_per_atom": 57, "magnetic_order": "none"}, "notes_on_the_results": {"notes": ["By Löwdin's projections, Nb1's d orbitals hold 4.02 electrons, and dxy + dx²−y² − (dxz + dyz)/2 − dz² is −0.03, with z along the axis of Vzz; Nb2's d orbitals hold 4.01 electrons, and dxy + dx²−y² − (dxz + dyz)/2 − dz² is −0.06, with z along the axis of Vzz. These counts move charge from anions to cations, so they compare only between sites with like neighbours, and to about 0.03 electron. A positive imbalance makes Vzz more positive, but uneven p orbitals, which aren't counted, often outweigh it.", "At C, S1, S2 and S3, a coarser mesh of k-points may change the gradient by up to a quarter, or by 0.04 × 10²¹ V/m² where it is small.", "Where the asymmetry is near 1, Vzz's sign and axis say little."]}, "run_times": {"this_property": ["r²SCAN single point with electric field gradients, 2 runs (10 atoms): 17 s (1,323 k-points) and 27 s (2,304 k-points) on 16 vCPUs (AMD EPYC).", "r²SCAN single point (10 atoms, 525 k-points): 11 s on 16 vCPUs (AMD EPYC).", "Together these used 15 vCPU-minutes."]}}